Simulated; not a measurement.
{"formula": "SrTa4S8", "space_group": "C2/m", "property": "band gap", "method": {"name": "HSE06, without phonons or spin–orbit coupling", "program": "dft", "known_error": "We have no test on such magnets, and in our tests on 44 magnetic insulators of 3d metals HSE06 missed the measured gap by 0.7 eV on average."}, "notes": ["Spin–orbit coupling, which is left out, may change this gap.", "An atomic sphere holds only a third to three quarters of a 4d or 5d ion's spin.", "Coordinates of k are in the reciprocal axes of the conventional cell.", "The remaining notes are on the crystal's structure and ground state.", "r²SCAN can choose the wrong magnetic order, or give one to a crystal that really has none."], "caution": "Some of these results are doubtful; see the notes after them.", "values": {"band_gap_eV": 0.28, "gap_type": "direct", "valence_top_at": "zone-boundary point k = (1, 0, −0.5)", "conduction_bottom_at": "zone-boundary point k = (1, 0, −0.5)", "least_direct_gap_eV": 0.28, "band_gap_with_spin_orbit_eV": null, "sizes_of_the_largest_moments_within_atomic_spheres_μB": {"Ta": 0.28}}, "structure": {"cell": {"a": 11.838, "b": 6.907, "c": 9.048, "beta": 126.44}, "sites": [["Sr", "2a", 0, 0, 0], ["Ta", "4h", 0, 0.2929, 0.5], ["Ta", "4i", 0.2765, 0, 0.5081], ["S", "4i", 0.0082, 0, 0.3298], ["S", "4i", 0.4713, 0, 0.2574], ["S", "8j", 0.2393, 0.2535, 0.2949]], "relaxed_in": "r²SCAN", "starting_structure": "a calculated one from the Alexandria database"}, "ground_state": {"method": "r²SCAN", "program": "dft", "energy_above_hull_meV_per_atom": 88, "band_gap_eV": 0.07, "band_gap_with_spin_orbit_eV": 0.08, "magnetic_order": "antiferromagnetic"}, "notes_on_the_results": {"notes": ["HSE06 can hold up moments and open a false gap in a compound of a 4d or 5d metal that is really a metal, as many ruthenates and molybdates are.", "HSE06 with spin–orbit coupling isn't set up here for magnets. The change that the coupling makes in r²SCAN would leave a gap of 0.29 eV, but what it does to this partly filled shell there needn't hold in HSE06.", "The remaining notes are on the crystal's structure and ground state.", "Another structure of this formula, one built by analogy with a form of AgTa₄S₈, in space group P-1, lies 49 meV per atom below the crystal."]}, "run_times": {"this_property": ["HSE06 single point with band energies, 2 runs (13 atoms, 3×3×3 k-mesh, spin-polarised): 50 s (bands at 4 k-points) and 64 s (bands at 5 k-points) on 16 vCPUs (AMD EPYC).", "PBEsol+U single point (13 atoms, 15 k-points, spin-polarised): 12 s on 4 vCPUs (AMD EPYC).", "HSE06 single point (13 atoms, 3×3×3 k-mesh, spin-polarised): 35 s on 16 vCPUs (AMD EPYC).", "Together these used 41 vCPU-minutes."]}}